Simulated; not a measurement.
{"formula": "Ge3N4", "space_group": "P6_3/m", "property": "elastic stiffness", "method": {"name": "r²SCAN, from the stresses under strains of about 1% with the atoms relaxed, at 0 K", "program": "dft", "known_error": "In our tests of r²SCAN on semiconductors and insulators without moments, the bulk modulus was typically 6% from the measured one (167 crystals), and the shear modulus 4%, mostly too high (57)."}, "notes": ["The constants are the independent ones, in Voigt's notation, with x along a and y in the plane of a and b.", "The first three moduli are a polycrystal's, as Hill's means of Reuss's and Voigt's bounds, and they give the sound speeds and the Debye temperature. The hydrostatic bulk modulus is a single crystal's, in the limit of zero pressure. The minimum conductivity is Cahill's estimate of what vibrations alone would carry in the same solid fully disordered, at high temperature, and isn't the crystal's.", "An elastically stable crystal can still have unstable vibrations.", "The remaining notes are on the crystal's structure and ground state.", "The gap in r²SCAN is typically 20 to 30% too narrow, by our tests."], "structure": {"cell": {"a": 8.043, "c": 3.08}, "sites": [["Ge", "6h", 0.1713, 0.4063, 0.25], ["N", "2c", "1/3", "2/3", 0.25], ["N", "6h", 0.3306, 0.3028, 0.25]], "relaxed_in": "r²SCAN", "starting_structure": "a calculated one from the Materials Project"}, "values": {"bulk_modulus_GPa": 199, "shear_modulus_GPa": 87.9, "young_modulus_GPa": 230, "poisson_ratio": 0.31, "elastically_stable": true, "elastic_constants_GPa": {"C11": 319, "C12": 164, "C13": 97.4, "C33": 436, "C44": 72.4}, "density_g_per_cm3": 5.27, "hydrostatic_bulk_modulus_GPa": 199, "bulk_modulus_bounds_GPa": [199, 199], "shear_modulus_bounds_GPa": [83.7, 92.1], "universal_anisotropy_index": 0.51, "bulk_over_shear_modulus": 2.26, "young_moduli_along_x_y_z_GPa": [229, 229, 397], "linear_compressibilities_along_x_y_z_per_TPa": [1.76, 1.76, 1.51], "longitudinal_sound_speed_km_per_s": 7.74, "transverse_sound_speed_km_per_s": 4.08, "mean_sound_speed_km_per_s": 4.57, "debye_temperature_K": 588, "minimum_lattice_thermal_conductivity_W_per_m_K": 1.7}, "measured": ["Measured: bulk modulus 218 GPa (β).", "Measured on Ge3N4 (rhombohedral, R-3): density 5.25 g/cm³ (pycnometry).", "Measured on Ge3N4 (Fd-3m): shear modulus 188 GPa (laser ultrasonics).", "Measured on Ge3N4 (γ, spinel, Fd-3m): shear modulus 141 GPa (nanoindentation)."], "ground_state": {"method": "r²SCAN", "program": "dft", "energy_above_hull_meV_per_atom": 0, "magnetic_order": "none"}, "run_times": {"this_property": ["r²SCAN relaxation in a fixed cell for the elastic constants, 5 runs (14 atoms, 160 k-points): from 8 s to 19 s (both of those: 5 steps) on 16 vCPUs (AMD EPYC), summing to 60 s."]}}